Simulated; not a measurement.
{"formula": "K4Nb6O17", "space_group": "Pnma", "property": "the phonon spectrum, its stability, and the vibrational entropy and zero-point energy", "method": {"name": "harmonic phonons, starting from the crystal as relaxed in r²SCAN", "program": "dft", "settings": {"functional": "r2SCAN"}, "run_in": "r²SCAN", "as_run": ["Harmonic phonons with r²SCAN, by frozen waves at 8 distinct wavevectors, interpolated by phonopy from a superlattice that is at least 12 Å across. The LO–TO splitting is from Born charges and ε∞ found by perturbation theory with r²SCAN."], "by_quantity": ["standard entropy: r²SCAN, harmonic, at 298 K", "heat capacity: r²SCAN, harmonic, at constant volume, at 298 K", "highest phonon at Γ without LO–TO splitting: r²SCAN, harmonic"], "in_general": "Force constants come from frozen waves, after relaxing the crystal again if the functional is another, and the LO–TO splitting from Born charges. Anharmonicity is left out, so a structure that heat keeps stable can have imaginary modes. Soft modes depend strongly on the cell, and therefore on the functional. Nine in ten simple crystals' entropies lie within 6% of measured ones (76 tests; CRC Handbook; Robie and Hemingway, 1995). The DFT code gives the forces and Born charges. Our own scripts find the force constants and frequencies at the calculated wavevectors. phonopy interpolates between them, and the scripts sum over its modes."}, "notes": ["Harmonic phonons with r²SCAN, by frozen waves at 8 distinct wavevectors, interpolated by phonopy from a superlattice that is at least 12 Å across. The LO–TO splitting is from Born charges and ε∞ found by perturbation theory with r²SCAN.", "Dispersion: the lowest and highest modes' frequencies in cm⁻¹ along three lines from Γ, in the reciprocal axes of the conventional cell, up to the wave that doubles the primitive cell. A point with * is interpolated. At ζ = 0 the modes have the field of a long wave along that line."], "values": {"has_no_imaginary_phonon_by_r²SCAN": true, "lowest_optical_phonon_at_Γ_(negative_if_imaginary)_by_r²SCAN_in_cm⁻¹": 18, "highest_phonon_at_Γ_without_the_LO_shift_by_r²SCAN_in_cm⁻¹": 918, "lowest_phonon_among_the_waves_that_double_the_cell_(negative_if_imaginary)_by_r²SCAN_in_cm⁻¹": 10, "most_imaginary_phonon_(negative_or_0_if_there_is_none)_by_r²SCAN_in_cm⁻¹": 0, "top_of_the_phonon_spectrum_by_r²SCAN_in_cm⁻¹": 947, "mean_phonon_frequency_by_r²SCAN_in_cm⁻¹": 338, "ratio_of_the_lowest_phonon_gap's_upper_edge_to_its_lower_(1_if_there_is_no_gap)_by_r²SCAN": 1.03, "zero-point_energy_by_r²SCAN_in_meV_per_atom": 62.8, "vibrational_entropy_at_298_K_by_r²SCAN_in_J/(K·mol_of_atoms)": 22.8, "harmonic_heat_capacity_at_298_K_by_r²SCAN_in_J/(K·mol_of_atoms)": 19.5}, "structure": {"cell": {"a": 33.088, "b": 7.829, "c": 6.496}, "sites": [["K", "4c", 0.0192, 0.25, 0.2214], ["K", "4c", 0.084, 0.25, 0.6629], ["K", "4c", 0.2174, 0.25, 0.3479], ["K", "4c", 0.281, 0.25, 0.8466], ["Nb", "4c", 0.4051, 0.25, 0.3574], ["Nb", "4c", 0.4514, 0.25, 0.8143], ["Nb", "8d", 0.1259, 0.0069, 0.2341], ["Nb", "8d", 0.1748, 0.0025, 0.7907], ["O", "4c", 0.0036, 0.25, 0.6286], ["O", "4c", 0.1199, 0.25, 0.211], ["O", "4c", 0.1694, 0.25, 0.7727], ["O", "4c", 0.3424, 0.25, 0.2813], ["O", "4c", 0.3805, 0.25, 0.6946], ["O", "4c", 0.4296, 0.25, 0.1056], ["O", "4c", 0.4545, 0.25, 0.5107], ["O", "8d", 0.068, 0.5118, 0.3057], ["O", "8d", 0.1087, 0.5125, 0.9091], ["O", "8d", 0.1488, 0.0033, 0.4937], ["O", "8d", 0.1793, 0.5018, 0.0889], ["O", "8d", 0.2255, 0.5238, 0.707]], "relaxed_in": "r²SCAN", "starting_structure": "a measured one from the Crystallography Open Database"}, "notes_on_the_results": {"notes": ["Stability: no mode is imaginary at the wavevectors that were calculated, and the interpolation finds none between them, though it can miss a weak instability to a uniform strain. But the mode of 10 cm⁻¹ at q = (1/2, 0, 0) is within the calculation's noise of zero, and so might be imaginary. Here q is in the reciprocal axes of the conventional cell.", "At Γ the optical modes are at 18, 21, 22, 22, 29, 31, 40, 43, 58, 70, 70, 71, 71, 71, 71, 71, 72, 74, 75, 75, 76, 81, 82, 82, 83, 84, 84, 86, 86, 87, 90, 92, 94, 95, 95, 95, 96, 96, 98, 98 (×2), 99, 99, 99, 99, 102, 103, 104, 104, 107, 108, 109, 109, 110, 110, 111, 111, 112, 113, 115, 115, 116, 117, 118, 118, 122, 123, 123, 124, 129, 134, 134, 135, 136, 139, 141, 141, 142, 143, 144, 144, 145, 147, 150, 151, 158, 158, 159, 160, 160, 161, 162, 162, 165, 167 (×2), 172, 174, 174, 175 (×2), 183, 184, 185, 188, 188, 189, 191 (×2), 192, 193, 194, 194, 197, 201, 203, 204, 209, 209, 211, 212, 213, 213, 213, 214, 215, 216, 217 (×2), 217, 218, 218, 219, 221, 224, 225, 227, 229, 230, 233, 233, 240, 241, 245, 246, 247, 247, 247, 248, 250, 252, 255, 256, 267, 267, 267, 267, 267, 267, 267, 267, 269, 269, 271, 271, 277, 278 (×2), 278, 286, 287, 288, 288, 293, 294, 294, 294, 301, 302 (×2), 303, 311, 311, 312, 312, 313, 313, 313, 314, 317, 317, 318, 318, 333, 334, 334, 334, 347, 347, 347, 347, 367, 368, 373, 373, 374, 375, 376, 377, 382, 383, 383, 383, 394, 397, 398, 398, 399, 399, 400, 400, 426 (×2), 427, 427, 446, 446, 448, 448, 454, 455, 455, 456, 464, 470, 470, 470, 497, 498, 500, 501, 504, 505, 505, 505, 525, 526, 526, 527, 527, 528, 529, 535, 537, 538, 540, 540, 550, 551, 553, 554, 561, 561, 561, 562, 566, 573, 573, 573, 574, 579, 580, 581, 587, 588, 593, 593, 606 (×2), 606 (×2), 637, 637, 638, 638, 644, 645, 646, 646, 697, 729 (×2), 731, 770 (×2), 794 (×2), 813, 831, 831, 831, 857, 872, 872, 880, 880, 883, 883, 884, 884, 890, 890, 890, 890, 903, 904, 905, 906, 906, 913 and 918 cm⁻¹. That is without the field of a longitudinal wave, with which the highest is 937 cm⁻¹. The whole spectrum's top is 947 cm⁻¹.", "On the zone's boundary, where a wave doubles the cell, the lowest mode at each point is 10 cm⁻¹ at q = (1/2, 0, 0), 37 cm⁻¹ at q = (0, 1/2, 0), 37 cm⁻¹ at q = (1/2, 1/2, 0), 47 cm⁻¹ at q = (0, 1/2, 1/2), 47 cm⁻¹ at q = (1/2, 1/2, 1/2), 52 cm⁻¹ at q = (0, 0, 1/2) and 52 cm⁻¹ at q = (1/2, 0, 1/2). The softest has 57% of its kinetic energy on Nb, 28% on O and 15% on K, and moves the atoms mostly along b.", "Branches, with each element's share of their kinetic energy: 228 from 0 to 429 cm⁻¹ (51% O, 28% Nb, 21% K); 12 from 441 to 475 cm⁻¹ (92% O); 8 from 491 to 516 cm⁻¹ (91% O); 76 from 525 to 947 cm⁻¹ (90% O). The widest gap between them spans 16 cm⁻¹. The lowest gap runs from 429 to 441 cm⁻¹, and the frequency of its upper edge is 1.03 times that of its lower edge.", "The mean frequency is 338 cm⁻¹. By element it is 111 for K, 253 for Nb and 421 for O. At 298 K the root-mean-square displacement along one axis, averaged over all directions, is 0.148 Å for K, 0.083 Å for Nb and 0.111 Å for O. No displacement here counts as a value, and each may be far off, since they rest on a mode that is too near zero beside the calculation's noise.", "The zero-point energy is 62.8 meV per atom, and the vibrational free energy, with it, is 29 meV per atom at 298 K, −68 at 600 K and −252 at 1000 K. At 298 K the entropy is 22.8 and the heat capacity at constant volume 19.5 J/(K·mol of atoms), which is 78% of 3R. These leave out anharmonicity and thermal expansion.", "Along (ζ, 0, 0), ζ = 0: 0 (×3), 18, 21, 22, 22, 29, 31, 40, 43, 58, 70, 70, 71, 71, 71, …, 905, 905, 906, 906, 918 (×2); ζ = 1/4*: 5, 6, 10, 15, 17, 24, 26, 29, 29, 34, 49, 57, 70 (×2), 71, 71, …, 905, 905, 906, 906, 918 (×2); ζ = 1/2: 10 (×2), 11 (×2), 21 (×2), 27 (×2), 30 (×2), 54 (×2), 71 (×2), 71 (×2), 71 (×2), 72 (×2), 75 (×2), 75 (×2), 82 (×2), 82 (×2), 84 (×2), …, 890 (×2), 903 (×2), 905 (×2), 906 (×2), 918 (×2).", "Along (0, ζ, 0), ζ = 0: 0 (×3), 18, 21, 22, 22, 29, 31, 40, 43, 58, 70, 71, 71, 71, 71 (×2), …, 905, 906, 906, 913, 918; ζ = 1/4*: 21, 30, 31, 36, 36, 38, 43, 45, 61, 63, 64, 67, 68, 68, 69, …, 907, 908, 911, 914, 918; ζ = 1/2: 37 (×2), 38 (×2), 52 (×2), 52 (×2), 56 (×2), 56 (×2), 66 (×2), 66 (×2), 74 (×2), 75 (×2), 81 (×2), 82 (×2), 84 (×2), 84 (×2), 89 (×2), …, 884 (×2), 907 (×2), 907 (×2), 915 (×2), 915 (×2).", "Along (0, 0, ζ), ζ = 0: 0 (×3), 18, 21, 22, 22, 29, 31, 40, 43, 58, 70, 71, 71, 71, 71 (×2), …, 906, 906, 913, 917, 937; ζ = 1/4*: 28, 30, 36, 40, 40, 43, 44, 48, 51, 53, 58, 64, 65, 67, 67, …, 902, 929, 931, 937, 941; ζ = 1/2: 52 (×2), 53 (×2), 53 (×2), 58 (×2), 62 (×2), 62 (×2), 66 (×2), 66 (×2), 71 (×2), 72 (×2), 74 (×2), 75 (×2), 81 (×2), 82 (×2), 85 (×2), …, 885 (×2), 891 (×2), 907 (×4), 935 (×2), 941 (×2)."]}, "run_times": {"this_calculation": ["r²SCAN single point, 400 runs: from 1.9 min (108 atoms, 32 k-points) to 24 min (216 atoms, 16 k-points) on 16 vCPUs, summing to 43 h.", "r²SCAN DFPT permittivity and Born charges with their ground state (108 atoms, 12 k-points, further k-points of its own for the field's response): 2.5 min on 16 vCPUs (AMD EPYC).", "phonopy, phonon spectrum and thermal properties from given force constants (108 atoms): 1.7 min on 4 vCPUs (Intel Xeon).", "phonopy, phonon dispersion from given force constants (108 atoms): 11 s on 4 vCPUs (Intel Xeon).", "Together these used 689 vCPU-hours."]}}